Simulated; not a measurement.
{"material": "amorphous SiO₂/largely crystalline HfO₂ with an oxide layer of 75% Be and 25% Sr", "family": "dipole layers between amorphous silica and largely crystalline hafnia", "design": {"dopant": "Be", "codopant": "Sr", "share": 25}, "added_cations_1e14_per_cm2": {"Be": 5.44, "Sr": 1.81}, "method": "Learned potentials made this structure. NEP89 quenched the two films, and PET-MAD relaxed them, and then, with every mass set to 25 u, melted the middle of the stack at 5000 K, held it at 3200 K for 4.5 ps, cooled it to 1400 K in 9 ps and then to 100 K, and relaxed it. r²SCAN at 500 eV (PAW, Γ point, dipole correction) then relaxed it for up to 12 steps, towards 0.12 eV/Å. Atoms tagged 0 stayed where the potentials put them, and those tagged 2 moved as one body. The undoped stacks' and crystalline oxides' values were calculated beforehand in the DFT code, with the same PAW files. A threshold shift is the vacuum step of a blank, which is the same stack with a layer of HfO₂, less this stack's.", "check_against_measurements": "This method missed its check: for six elements, differences between mean shifts were 0.32 V off, where 0.25 was allowed and predicting no change gives 0.44. That supports a large change's direction, and not its size. The other quantities are unchecked. No measured shift was compared for Be. Measured with Sr alone, in other stacks: the most negative of five caps of unknown dose (Kirsch et al., Applied Physics Letters, 2008), whose shifts were 0.25 to 0.6 V in size (Sivasubramani et al., VLSI Symposium 2007).", "limits": "There is no silicon channel, gate metal or fixed charge, and the layer was put at the interface by hand. The potentials have no explicit long-range electrostatics. PET-MAD's energies favour large dipoles more than r²SCAN's do, so it probably exaggerates differences between layers. The slab's free faces can set its gap. The melt's height is fixed by an assumed volume for each oxide, which the added thickness mostly repeats.", "note": "This is one small glass. Its step scatters from glass to glass by 0.6 to 1.2 V, depending on the layer, so only the mean of many is a prediction. A state's shares are as the DFT code divides it among the atoms, and another division would give other shares.", "zero_of_the_shifts": "The blank only adds HfO₂ to HfO₂, which should shift nothing, yet its vacuum step lies 0.26 ± 0.05 V from that of the stack with no layer, for an unknown cause. So the zero of these shifts is unsure by about that much, and those from the blank were mostly more negative than the measured ones.", "threshold_shift_of_all_cells_V": {"mean": -0.321, "standard_error": 0.072, "cells": 128, "mean_from_the_stack_with_no_layer": -0.056}, "r2SCAN": {"vacuum_step_hafnia_less_silica_eV": -0.454, "slab_gap_eV": 4.596, "highest_filled_state_shares": {"Si": 0.0, "O": 0.95, "Hf": 0.04, "Be": 0.0, "Sr": 0.0}, "lowest_empty_state_shares": {"Si": 0.0, "O": 0.4, "Hf": 0.59, "Be": 0.0, "Sr": 0.0}, "threshold_shift_V": -1.459, "largest_force_left_eV_per_angstrom": 0.093, "dopants": {"Be": {"effective_coordination_number": 3.0, "oxygen_bond_angstrom": 1.557, "share_of_its_oxygens_on_Si": 0.47, "share_of_its_oxygens_on_Hf": 0.65}, "Sr": {"effective_coordination_number": 5.62, "oxygen_bond_angstrom": 2.623, "share_of_its_oxygens_on_Si": 1.0, "share_of_its_oxygens_on_Hf": 0.17}}, "Si_O_Si_bridges": 41, "oxygens_on_one_Si": 14, "O_O_bonds": 0}, "structure_from_the_learned_potentials": {"cell_angstrom": [10.5, 10.5, 28.0], "elements": "Si Si O O O O Si Si O Si Si Si O O Si O O O O O Si Si Si O Si Si O O Si Si O Si O O O O O Si Si O O O O O O O O O O O Si O Si O O O Si O O O Si O O O O O O O O Si Si O O O O O O O O Hf Hf O Hf Hf O O Hf O O Hf Hf O O O Hf O O O O O O O Hf O O Hf Hf Hf Hf O O Hf Hf O O O Hf Hf O O O O O O Hf O O Hf Hf O O O O Hf O O Hf O O O Hf O Hf O O O Be Be Be O Be O O Be Sr O O O Be Sr", "tags": "0101000101110111110101010110000011101111000110111011010110100001100110101222221122222221122112121212111111122221122122211121221212122111112211111111111111111111", "positions_angstrom": [[0.085, 1.847, 6.42], [1.155, 8.3, 9.518], [5.733, 1.923, 9.083], [1.993, 2.481, 11.84], [9.48, 2.924, 5.789], [9.494, 8.159, 6.36], [8.336, 3.964, 6.416], [1.27, 1.389, 12.801], [6.788, 7.422, 6.13], [2.625, 3.839, 11.21], [6.873, 1.444, 10.172], [3.892, 1.425, 14.315], [6.843, 3.628, 5.841], [5.697, 5.906, 11.42], [5.966, 7.494, 11.109], [7.007, 1.523, 13.933], [7.58, 7.654, 10.807], [2.51, 0.802, 13.728], [8.656, 5.58, 6.312], [10.497, 8.302, 12.829], [0.212, 9.227, 6.711], [10.243, 4.59, 11.057], [4.4, 2.756, 8.688], [2.258, 7.988, 14.024], [8.275, 7.118, 6.792], [8.771, 7.059, 9.884], [1.894, 8.973, 10.773], [4.267, 8.167, 5.349], [3.259, 9.254, 6.099], [3.869, 7.798, 8.467], [1.657, 8.867, 5.988], [5.261, 3.991, 6.102], [10.021, 0.787, 17.072], [9.151, 5.552, 10.33], [4.748, 6.394, 13.855], [4.216, 2.88, 5.477], [0.289, 9.654, 14.952], [6.548, 0.444, 15.126], [6.176, 2.485, 12.876], [3.536, 3.358, 9.933], [1.594, 2.156, 5.871], [10.28, 0.24, 6.224], [2.362, 7.375, 8.895], [4.88, 7.955, 9.84], [3.778, 2.625, 15.326], [8.092, 7.309, 8.412], [8.318, 1.547, 9.438], [6.55, 0.055, 10.851], [5.941, 4.016, 13.349], [3.715, 9.208, 7.67], [10.22, 3.606, 13.972], [5.692, 8.361, 12.432], [5.203, 6.975, 6.028], [1.366, 4.854, 10.905], [8.313, 3.641, 7.996], [0.585, 0.184, 12.026], [0.657, 8.182, 14.34], [0.012, 2.103, 8.022], [10.24, 7.717, 10.085], [4.516, 6.73, 7.468], [3.172, 1.799, 6.148], [5.078, 5.465, 5.402], [3.427, 1.845, 7.759], [4.701, 1.743, 12.886], [10.025, 3.239, 10.222], [3.462, 0.288, 5.592], [4.916, 3.97, 7.715], [4.853, 7.919, 16.203], [6.872, 2.542, 11.431], [9.313, 2.744, 8.89], [5.011, 5.234, 12.74], [0.502, 9.185, 8.33], [10.439, 7.02, 15.264], [4.175, 4.47, 20.838], [1.698, 2.715, 22.596], [4.507, 6.22, 22.65], [9.757, 2.712, 22.651], [1.698, 6.217, 22.597], [5.538, 2.865, 18.758], [9.399, 6.611, 16.921], [3.064, 9.716, 21.123], [6.947, 9.718, 22.595], [5.652, 7.966, 22.225], [0.4, 4.462, 22.226], [4.174, 0.968, 20.839], [1.647, 7.967, 20.637], [0.4, 7.963, 22.224], [2.501, 8.035, 17.177], [0.194, 9.934, 19.159], [0.403, 0.963, 22.226], [8.315, 9.716, 21.123], [7.563, 4.25, 16.825], [7.096, 1.043, 16.534], [9.427, 0.964, 20.838], [3.955, 2.926, 17.372], [6.897, 7.963, 20.638], [4.571, 1.019, 17.487], [1.698, 9.715, 22.596], [0.162, 2.724, 18.648], [6.949, 6.218, 22.597], [8.926, 3.525, 14.957], [2.796, 9.782, 19.009], [6.507, 4.67, 18.475], [4.952, 4.642, 17.068], [7.448, 5.955, 14.71], [1.156, 8.188, 18.641], [1.119, 4.557, 18.587], [3.063, 6.219, 21.123], [5.65, 0.966, 22.225], [4.506, 9.716, 22.65], [6.945, 2.715, 22.595], [6.359, 7.556, 14.869], [3.797, 9.654, 17.213], [9.758, 6.214, 22.648], [1.647, 4.466, 20.64], [5.5, 9.502, 18.407], [8.314, 2.713, 21.124], [8.314, 6.214, 21.123], [4.504, 2.719, 22.651], [8.026, 9.829, 18.867], [2.717, 2.62, 18.978], [1.064, 4.142, 14.58], [9.425, 4.462, 20.839], [8.02, 2.532, 18.845], [3.064, 2.718, 21.123], [6.897, 0.965, 20.639], [10.079, 4.592, 17.138], [5.649, 4.467, 22.226], [9.135, 2.799, 17.207], [6.894, 4.467, 20.64], [8.036, 6.212, 18.921], [1.647, 0.968, 20.638], [9.425, 7.965, 20.836], [6.842, 7.981, 18.506], [2.023, 0.343, 16.764], [2.755, 6.068, 18.986], [6.408, 0.973, 18.512], [2.912, 5.921, 15.453], [4.176, 7.968, 20.836], [9.757, 9.713, 22.65], [1.271, 1.015, 18.578], [0.242, 6.396, 18.578], [3.775, 6.316, 17.25], [5.466, 6.506, 18.565], [7.534, 7.582, 16.663], [0.007, 2.014, 13.609], [3.241, 6.885, 14.349], [7.787, 4.587, 15.298], [2.032, 4.702, 15.546], [9.83, 4.394, 12.597], [0.59, 0.05, 16.101], [7.147, 9.503, 14.686], [9.933, 8.468, 17.48], [9.466, 9.868, 18.108], [8.755, 10.137, 12.817], [3.596, 4.581, 12.27], [4.869, 0.239, 14.997], [2.315, 4.243, 17.032], [0.911, 9.18, 11.95], [4.232, 10.015, 11.466]]}, "structure_after_r2SCAN": {"cell_angstrom": [10.5, 10.5, 28.0], "elements": "Si Si O O O O Si Si O Si Si Si O O Si O O O O O Si Si Si O Si Si O O Si Si O Si O O O O O Si Si O O O O O O O O O O O Si O Si O O O Si O O O Si O O O O O O O O Si Si O O O O O O O O Hf Hf O Hf Hf O O Hf O O Hf Hf O O O Hf O O O O O O O Hf O O Hf Hf Hf Hf O O Hf Hf O O O Hf Hf O O O O O O Hf O O Hf Hf O O O O Hf O O Hf O O O Hf O Hf O O O Be Be Be O Be O O Be Sr O O O Be Sr", "tags": "0101000101110111110101010110000011101111000110111011010110100001100110101222221122222221122112121212111111122221122122211121221212122111112211111111111111111111", "positions_angstrom": [[0.085, 1.847, 6.42], [1.154, 8.301, 9.517], [5.733, 1.923, 9.083], [1.789, 2.717, 11.721], [9.48, 2.924, 5.789], [9.494, 8.159, 6.36], [8.336, 3.964, 6.416], [1.04, 1.595, 12.619], [6.788, 7.422, 6.13], [2.512, 3.991, 11.053], [6.855, 1.582, 10.211], [3.65, 1.778, 14.084], [6.843, 3.628, 5.841], [5.622, 6.056, 11.346], [5.966, 7.616, 11.056], [6.798, 1.812, 13.76], [7.58, 7.763, 10.778], [2.306, 1.046, 13.539], [8.656, 5.58, 6.312], [10.251, 8.541, 12.636], [0.212, 9.227, 6.711], [10.182, 4.699, 10.91], [4.4, 2.756, 8.688], [2.019, 8.385, 13.773], [8.275, 7.118, 6.792], [8.757, 7.105, 9.869], [1.845, 9.058, 10.749], [4.267, 8.167, 5.349], [3.259, 9.254, 6.099], [3.869, 7.798, 8.467], [1.657, 8.867, 5.988], [5.261, 3.991, 6.102], [9.66, 1.192, 16.76], [9.039, 5.557, 10.155], [4.448, 6.67, 13.648], [4.216, 2.88, 5.477], [0.004, 9.981, 14.708], [6.298, 0.768, 14.938], [5.989, 2.769, 12.72], [3.5, 3.399, 9.881], [1.594, 2.156, 5.871], [10.28, 0.24, 6.224], [2.362, 7.375, 8.895], [4.878, 8.069, 9.81], [3.506, 3.003, 15.053], [8.092, 7.309, 8.412], [8.306, 1.575, 9.484], [6.532, 0.257, 11.016], [5.745, 4.27, 13.279], [3.715, 9.208, 7.67], [9.975, 3.8, 13.8], [5.707, 8.498, 12.385], [5.203, 6.975, 6.028], [1.282, 5.013, 10.654], [8.313, 3.641, 7.996], [0.432, 0.386, 11.796], [0.405, 8.496, 14.15], [0.012, 2.103, 8.022], [10.258, 7.672, 10.06], [4.516, 6.73, 7.468], [3.172, 1.799, 6.148], [5.078, 5.465, 5.402], [3.427, 1.845, 7.759], [4.493, 2.058, 12.66], [10.003, 3.269, 10.213], [3.462, 0.288, 5.592], [4.916, 3.97, 7.715], [4.474, 8.29, 15.884], [6.751, 2.83, 11.306], [9.313, 2.744, 8.89], [4.812, 5.462, 12.63], [0.502, 9.185, 8.33], [10.207, 7.338, 15.074], [3.753, 4.897, 20.556], [1.276, 3.142, 22.314], [4.085, 6.647, 22.368], [9.335, 3.14, 22.368], [1.276, 6.644, 22.314], [5.137, 3.283, 18.488], [9.019, 6.981, 16.66], [2.642, 10.144, 20.841], [6.525, 10.145, 22.312], [5.23, 8.393, 21.942], [-0.022, 4.889, 21.943], [3.752, 1.395, 20.557], [1.225, 8.394, 20.355], [-0.022, 8.39, 21.942], [2.122, 8.445, 16.896], [-0.202, 10.345, 18.868], [-0.019, 1.39, 21.943], [7.893, 10.143, 20.84], [7.197, 4.629, 16.522], [6.781, 1.422, 16.335], [9.005, 1.391, 20.556], [3.587, 3.33, 17.109], [6.475, 8.39, 20.355], [4.202, 1.422, 17.217], [1.276, 10.142, 22.314], [-0.236, 3.122, 18.388], [6.527, 6.645, 22.315], [8.62, 3.81, 14.699], [2.399, 10.208, 18.72], [6.135, 5.071, 18.178], [4.588, 5.052, 16.781], [7.21, 6.319, 14.429], [0.758, 8.59, 18.355], [0.722, 4.963, 18.318], [2.641, 6.646, 20.841], [5.228, 1.393, 21.943], [4.084, 10.143, 22.367], [6.523, 3.142, 22.312], [6.059, 7.889, 14.607], [3.417, 10.052, 16.934], [9.336, 6.641, 22.365], [1.225, 4.893, 20.358], [5.11, 9.892, 18.11], [7.892, 3.14, 20.842], [7.892, 6.641, 20.84], [4.082, 3.146, 22.369], [7.637, 10.233, 18.594], [2.323, 3.02, 18.7], [0.807, 4.267, 14.474], [9.003, 4.889, 20.557], [7.611, 2.97, 18.582], [2.642, 3.145, 20.84], [6.475, 1.392, 20.356], [9.703, 4.976, 16.869], [5.227, 4.894, 21.944], [8.758, 3.173, 16.954], [6.472, 4.894, 20.358], [7.641, 6.614, 18.647], [1.225, 1.395, 20.356], [9.003, 8.392, 20.553], [6.455, 8.385, 18.236], [1.669, 0.776, 16.473], [2.342, 6.513, 18.712], [6.001, 1.384, 18.263], [2.539, 6.293, 15.175], [3.754, 8.395, 20.554], [9.335, 10.14, 22.367], [0.885, 1.421, 18.295], [-0.164, 6.797, 18.316], [3.396, 6.72, 16.99], [5.074, 6.916, 18.289], [7.154, 7.925, 16.41], [-0.253, 2.21, 13.401], [2.967, 7.242, 14.115], [7.487, 4.925, 15.001], [1.693, 5.071, 15.328], [9.732, 4.646, 12.438], [0.249, 0.458, 15.815], [6.881, 9.829, 14.52], [9.529, 8.856, 17.199], [9.077, 10.249, 17.836], [8.524, 10.308, 12.635], [3.437, 4.798, 12.095], [4.622, 0.591, 14.764], [1.976, 4.669, 16.809], [0.766, 9.384, 11.827], [4.124, 10.126, 11.539]]}, "run_times": ["melt and quench of 2 cells with the learned potential PET-MAD, 64 runs (160 atoms): 2,404 to 5,234 s each on 4 vCPUs (AMD EPYC, Intel Xeon).", "r²SCAN relaxation, 128 runs (160 atoms): 104 to 851 s each on 16 vCPUs (AMD EPYC, Intel Xeon).", "HSE06 single point, 4 runs (160 atoms): 372 to 573 s each on 16 vCPUs (AMD EPYC, Intel Xeon)."]}